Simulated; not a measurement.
{"material": "amorphous Ge₂₁As₁₈Te₄₇Se₁₄", "family": "selector and phase-change alloys", "design": {"base": "Te", "second": "Se", "second_percent": 14, "third": "Ge", "third_percent": 21, "fourth": "As", "fourth_percent": 18}, "nominal_atomic_percent": {"As": 18.0, "Ge": 21.0, "Se": 14.0, "Te": 47.0}, "method": "One cell of this glass, which learned potentials quenched from the melt and DFT then relaxed. One cell's values scatter about the glass's. The melts were cooled under a load, which was chosen to bring six trial glasses near their measured densities. So fast a quench leaves more disorder than a real glass has, and the composition may really crystallise or unmix. VASP then calculated the cells in r²SCAN+rVV10 at one k-point, without spin. A learned potential proposes how the ions follow a strain or a field, and directions in which it slides are pinned. That can leave one cell's modulus a fifth too high. The moduli are Voigt's averages, an upper bound. Neighbours are counted within 0.4 Å of the sum of their covalent radii but not across four-membered rings, and their means are over the atoms. The mean bond length averages each kind of bond's median. The formation energy is from the elements' crystals and molecules, with no correction. The electrons' responses are plain r²SCAN's. The spectrum is of independent electrons on a finer mesh, with the empty bands raised by HSE06's shift. Tauc's line is fitted where α is 100,000 to 400,000 per cm. The index is at 1550 nm, from that spectrum alone. The index leaves out the defects' absorption, below the Tauc gap or under 0.25 eV in r²SCAN. A nearly gapless cell's index can be a fifth from the others'.", "check_against_measurements": {"summary": "Against measurements on chalcogenide films and glasses, this method's mean error, and its root-mean-square error in a change, were: density 3% low and 4% (32 cases, and 1 with no value); Young's modulus 14% low and 20% (32 cases); index 7% high and 11% (18 cases); dielectric constant κ 4% high and 24% (8 cases, and 2 with no value); Tauc gap 22% low and 29% (27 cases). Over amorphous materials of all sorts, they were 1% high and 2% for 50 bond lengths, and 1% high and 13% for 53 coordination numbers. Between like materials the Tauc gap did no better than predicting no change. There were too few cases to judge dielectric constant κ. No formation energy or thermal conductivity was compared.", "properties": {"density": {"bar": "met", "least_change_taken_as_resolved": "10%"}, "Young's modulus": {"bar": "missed, with an error in a change of 20%, against a bar of 13% and 44% for predicting no change", "least_change_taken_as_resolved": "22%"}, "refractive index": {"bar": "missed, with an error in a change of 11%, against a bar of 3.5% and 22% for predicting no change", "least_change_taken_as_resolved": "13%"}, "mean bond length": {"bar": "missed, with an error in a change of 2.7% among films, against a bar of 2% and 22% for predicting no change", "least_change_taken_as_resolved": "4%"}, "mean coordination number": {"bar": "missed, with an error in a change of 13% (15% among films), against a bar of 10% and 69% for predicting no change", "least_change_taken_as_resolved": "17%"}}, "failed": {"Tauc gap, between like materials": "an error in a change of 29%, against a bar of 9% and 24% for predicting no change"}}, "atoms_in_the_cell": {"As": 18, "Ge": 21, "Se": 14, "Te": 47}, "density_g_per_cm3": 5.032, "youngs_modulus_gpa": 19.456, "mean_coordination": 2.62, "mean_bond_length_angstrom": 2.586, "formation_energy_ev_per_atom": 0.021, "static_dielectric_constant": 17.557, "refractive_index": 3.706, "tauc_gap_ev": 0.81, "bulk_modulus_gpa": 14.793, "shear_modulus_gpa": 7.595, "electronic_dielectric_constant": 11.9, "hse06_gap_between_levels_at_gamma_ev": 0.919, "failures": [], "structure_from_the_learned_potential": {"cubic_cell_side_angstrom": 14.777, "positions_angstrom": {"As": [[7.929, 11.124, 11.048], [0.059, 3.882, 7.83], [12.316, 6.81, 9.958], [3.134, 3.595, 4.639], [13.068, 10.22, 3.416], [3.198, 11.395, 13.413], [4.217, 13.002, 6.852], [1.985, 0.133, 13.717], [12.252, 6.659, 7.522], [14.598, 6.218, 7.012], [1.079, 12.612, 13.686], [13.432, 10.626, 8.753], [4.213, 14.323, 12.741], [9.594, 4.278, 9.444], [3.849, 11.426, 1.028], [10.55, 9.471, 0.599], [10.882, 5.648, 2.081], [14.403, 2.79, 0.56]], "Ge": [[10.095, 7.855, 9.892], [0.442, 13.099, 5.922], [2.834, 5.708, 12.618], [8.908, 2.267, 6.199], [3.273, 0.508, 6.777], [12.54, 12.612, 3.746], [5.634, 3.145, 13.694], [0.733, 3.94, 10.279], [8.871, 0.678, 9.639], [14.037, 8.597, 10.057], [14.553, 5.299, 3.352], [12.582, 1.979, 5.932], [5.912, 12.666, 0.665], [5.149, 5.53, 1.928], [6.562, 13.754, 6.677], [6.153, 11.144, 4.082], [2.15, 9.151, 13.198], [4.909, 9.253, 1.099], [12.333, 14.728, 1.198], [13.841, 3.057, 12.894], [10.77, 0.679, 12.771]], "Se": [[8.677, 6.116, 10.714], [3.543, 1.224, 4.519], [5.026, 1.667, 11.933], [10.118, 0.83, 7.667], [7.478, 12.027, 2.324], [14.541, 5.219, 12.092], [8.288, 2.685, 10.767], [10.607, 2.837, 4.664], [3.056, 4.385, 10.503], [10.395, 14.083, 10.859], [3.045, 7.95, 11.398], [12.548, 3.311, 8.043], [12.6, 14.188, 13.654], [14.685, 5.128, 0.925]], "Te": [[1.363, 8.857, 5.495], [6.634, 14.166, 9.27], [7.012, 6.209, 14.717], [3.785, 3.573, 0.675], [0.886, 10.645, 3.479], [8.638, 6.724, 3.011], [2.807, 7.773, 0.567], [3.093, 13.902, 10.34], [6.525, 7.699, 7.567], [0.238, 1.515, 11.174], [8.607, 0.446, 14.283], [8.189, 3.176, 14.499], [13.028, 10.426, 0.851], [5.505, 8.641, 3.584], [9.143, 8.653, 7.552], [1.037, 11.103, 7.727], [14.431, 14.083, 2.603], [9.868, 9.299, 3.129], [3.943, 12.518, 4.302], [14.314, 9.212, 12.614], [11.312, 3.182, 12.29], [2.026, 6.528, 3.928], [12.507, 6.882, 3.746], [11.024, 6.973, 14.629], [5.924, 9.447, 11.27], [2.709, 14.645, 1.464], [7.907, 4.382, 7.393], [12.264, 9.277, 6.844], [4.706, 2.109, 8.227], [5.576, 4.738, 5.043], [10.463, 13.487, 2.458], [0.826, 0.467, 7.549], [1.253, 7.35, 8.946], [5.408, 0.42, 1.042], [7.124, 9.075, 14.376], [10.119, 9.766, 11.667], [7.819, 11.564, 6.026], [7.146, 3.881, 2.868], [14.709, 2.98, 4.473], [3.254, 4.279, 7.237], [7.06, 0.895, 4.978], [5.161, 9.82, 8.63], [12.549, 13.118, 6.265], [1.021, 12.187, 11.083], [7.825, 11.962, 13.647], [11.954, 2.487, 1.411], [5.663, 5.429, 12.352]]}}, "structure_relaxed_by_dft": {"cubic_cell_side_angstrom": 14.877, "positions_angstrom": {"As": [[7.85, 11.228, 11.129], [14.862, 3.94, 7.983], [12.324, 6.946, 9.97], [3.399, 3.837, 4.783], [13.2, 10.161, 3.507], [3.159, 11.506, 13.353], [4.333, 13.186, 6.804], [2.243, 0.134, 13.584], [12.257, 6.785, 7.546], [14.609, 6.242, 7.071], [1.073, 12.808, 13.59], [13.482, 10.771, 8.727], [4.388, 14.167, 12.625], [9.779, 4.25, 9.66], [3.829, 11.527, 0.874], [10.55, 9.397, 0.665], [10.835, 5.536, 2.151], [14.639, 2.663, 0.479]], "Ge": [[10.052, 7.929, 9.942], [0.677, 13.424, 5.929], [2.763, 5.71, 12.716], [9.188, 2.167, 6.39], [3.569, 0.671, 6.73], [12.71, 12.656, 3.819], [5.561, 2.965, 13.793], [0.491, 3.914, 10.445], [8.82, 0.715, 9.858], [14.075, 8.713, 10.086], [14.629, 5.13, 3.466], [12.853, 1.93, 5.947], [5.929, 12.749, 0.534], [5.118, 5.501, 1.827], [6.717, 13.853, 6.676], [6.158, 11.244, 3.98], [2.14, 9.211, 13.152], [4.938, 9.355, 0.946], [12.535, 14.844, 1.346], [13.739, 3.113, 13.052], [10.72, 0.808, 13.178]], "Se": [[8.748, 6.118, 10.814], [3.674, 1.42, 4.495], [5.28, 1.476, 11.955], [10.227, 0.712, 7.968], [7.504, 12.117, 2.226], [14.423, 5.261, 12.211], [8.114, 2.797, 10.715], [10.887, 2.488, 4.707], [2.831, 4.135, 10.757], [10.197, 14.29, 11.304], [3.048, 7.956, 11.383], [12.637, 3.126, 8.062], [12.652, 14.431, 13.844], [0.296, 4.929, 1.083]], "Te": [[1.329, 8.931, 5.569], [6.648, 14.252, 9.289], [6.786, 6.223, 14.585], [3.631, 3.661, 0.529], [0.91, 10.616, 3.443], [8.628, 6.698, 3.045], [2.799, 7.887, 0.476], [2.999, 14.276, 10.314], [6.421, 7.792, 7.674], [14.623, 1.522, 11.215], [8.89, 0.653, 0.199], [8.15, 3.262, 14.595], [12.962, 10.526, 0.966], [5.495, 8.751, 3.456], [9.049, 8.689, 7.609], [1.005, 11.298, 7.698], [14.641, 13.87, 2.503], [9.965, 9.2, 3.221], [3.952, 12.621, 4.287], [14.398, 9.281, 12.652], [11.161, 3.357, 12.776], [1.897, 6.553, 4.042], [12.554, 6.728, 3.767], [11.1, 6.905, 14.819], [5.863, 9.517, 11.352], [2.819, 14.779, 1.279], [8.497, 4.493, 7.332], [12.24, 9.385, 6.906], [4.94, 2.27, 8.241], [5.818, 4.823, 5.078], [10.617, 13.702, 2.627], [1.12, 0.641, 7.61], [1.168, 7.383, 8.981], [5.512, 0.416, 1.0], [7.192, 9.102, 14.371], [10.081, 9.839, 11.713], [7.843, 11.6, 5.926], [7.097, 3.845, 2.787], [0.145, 2.774, 4.697], [3.264, 4.336, 7.398], [7.34, 0.925, 5.044], [5.177, 10.016, 8.702], [12.889, 13.862, 6.228], [0.995, 12.434, 10.966], [7.903, 11.969, 13.707], [12.312, 2.529, 1.605], [5.524, 5.241, 12.287]]}}, "run_times": ["melt and quench on a learned NEP in LAMMPS, and an anneal on PET-MAD-S 1.6, 6 runs (100 atoms): 929 to 1,075 s each on 4 vCPUs (AMD EPYC).", "r²SCAN+rVV10 relaxation in VASP, 6 runs (100 atoms): 304 to 2,311 s each on 16 vCPUs (AMD EPYC, Intel Xeon).", "r²SCAN response to a field in VASP, 3 runs (100 atoms): 1,831 to 3,704 s each on 16 vCPUs (AMD EPYC).", "r²SCAN+rVV10 force constants in VASP, 3 runs (100 atoms): 512 to 805 s each on 16 vCPUs (AMD EPYC, Intel Xeon).", "r²SCAN+rVV10 elastic constants in VASP, 6 runs (100 atoms): 761 to 1,381 s each on 16 vCPUs (AMD EPYC).", "HSE06 levels in VASP, 4 runs (100 atoms): 181 to 335 s each on 16 vCPUs (AMD EPYC, Intel Xeon).", "r²SCAN optical spectrum in VASP, 4 runs (100 atoms): 472 to 809 s each on 16 vCPUs (AMD EPYC, Intel Xeon).", "r²SCAN response to a field in VASP, with no result: 129 s on 16 vCPUs (Intel Xeon)."]}